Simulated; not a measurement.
{"formula": "HfWSi", "space_group": "Pnma", "property": "Bader charges", "method": {"name": "r²SCAN, with Bader's analysis of the density", "program": "our DFT code", "known_error": "In our tests on over 100 crystals, our DFT code's and VASP's mean charges of an element differed by 0.01 e in the median, and by about 0.3 e at most, in perchlorates, where our DFT code's match a calculation with all the electrons."}, "notes": ["A Bader charge is not an oxidation state: in a salt it's usually smaller, and in an alloy it also counts how the atoms share the space.", "Our own script averages the atoms' charges, and gives any maximum of the density on a bond between two like atoms of a non-metal or metalloid to those atoms.", "Electrons between the atoms, as in an electride, count as an atom's unless the density has a maximum there.", "The values leave out spin–orbit coupling."], "structure": {"cell": {"a": 6.905, "b": 3.502, "c": 8.158}, "sites": [["Hf", "4c", 0.0417, 0.25, 0.1668], ["W", "4c", 0.1332, 0.25, 0.5605], ["Si", "4c", 0.2564, 0.25, 0.86]], "relaxed_in": "r²SCAN", "starting_structure": "a calculated one from the Materials Project"}, "values": {"mean_charges_e": {"Hf": 1.48, "W": -0.27, "Si": -1.21}, "mean_basin_volumes_Å3": {"Hf": 13.7, "W": 18.4, "Si": 17.2}}, "ground_state": {"method": "r²SCAN", "program": "our DFT code", "energy_above_hull_meV_per_atom": 0, "magnetic_order": "none"}, "run_times": {"this_property": ["Our DFT code, r²SCAN single point with Bader charges (12 atoms, 432 k-points): 66 s on 4 vCPUs (AMD EPYC)."]}}